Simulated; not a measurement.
{"formula": "Pd5Cu4Au4", "space_group": "I4/m", "property": "optical response and colour of a metal", "method": {"name": "r²SCAN", "program": "dft", "known_error": "In our tests on 21 metals, its reflectance near 633 nm missed the measured one by 4 percentage points in the median, but by 19 to 28 in copper, TiN and AuAl₂, and in an earlier test by 38 in VN."}, "notes": ["The spectrum is that of independent particles, without local fields or spin–orbit coupling. The free electrons' damping isn't calculated, but taken as 0.1 eV. The transitions between bands are smeared by 0.1 eV, and their lifetimes, which would smooth peaks and dips, are left out.", "A reflectance is a flat surface's at normal incidence, and the colour is that of its mirror reflection in daylight. They and ε are means over polarisations. The film is free-standing and has that mean ε, and the sunlight is AM1.5G. The sphere is far smaller than the wavelength, and a value for a range is a mean over photon energy.", "r²SCAN puts the filled d bands of Cu and Au too high, so any transitions from them begin too low, in a true metal by some tenths of an eV.", "The lowest plasmon is taken as the first energy at which ε₁ rises through zero with an ε₂ under 2, or under 5 if that zero is sharp."], "values": {"unscreened_plasma_energy_of_free_electrons_eV": 5.14, "least_unscreened_plasma_energy_over_polarisations_eV": 4.85, "polarisation_of_plasmon_and_onset": "along c", "lowest_plasmon_eV": null, "interband_onset_eV": null, "reflectance_percent": {"450 nm": 55, "550 nm": 61, "633 nm": 64, "650 nm": 65}, "permittivity_at_633_nm": {"ε1": -9.3, "ε2": 17}, "interband_ε2": {"0.5 eV": 84, "0.75 eV": 45, "1 eV": 34, "1.25 eV": 29, "1.5 eV": 24, "2 eV": 17, "3 eV": 10, "5 eV": 5.3}, "plasmonic_quality_−ε1/ε2_at_633_nm": 0.53, "colour_CIELAB": {"L*": 82, "a*": 1, "b*": 5, "C*": 5}, "sunlight_absorbed_by_an_opaque_piece_percent": 33, "daylight_through_a_10_nm_film_percent": 27, "width_of_hyperbolic_range_eV": 0.0, "absorption_of_a_small_sphere_in_water_um2_per_um3": {"400 to 700 nm": 20, "700 to 1350 nm": 4.5}, "mean_interband_ε2_from_800_to_2500_nm": 39}, "structure": {"cell": {"a": 9.779, "c": 4.005}, "sites": [["Pd", "2a", 0, 0, 0], ["Pd", "8h", 0.3122, 0.4403, 0], ["Cu", "8h", 0.1401, 0.2275, 0], ["Au", "8h", 0.0938, 0.6203, 0]], "relaxed_in": "r²SCAN", "starting_structure": "a calculated one from the Alexandria database"}, "ground_state": {"method": "r²SCAN", "program": "dft", "energy_above_hull_meV_per_atom": 38, "magnetic_order": "none"}, "notes_on_the_results": {"notes": ["The free electrons' plasma energy is 5.14 eV (4.9 across c and 5.7 along c). The plasmon is given for light polarised along c, where the crystal conducts best. That polarisation's ε₁ first rises through zero at 7.31 eV, but with an ε₂ of 3.3 that is too damped to count as a plasmon. With such a loss a zero counts only if its width is under a fifth of its energy, and this one's width is more than that energy. That polarisation has no plasmon up to 24 eV.", "For light polarised along c, the ε₂ of the transitions between bands is already over 1 at 0.3 eV, the lowest energy that is looked at, so no onset is given.", "The absorption of a small sphere of it in water has no strong, clear peak between 0.5 and 5 eV, but rises to 84 μm² per μm³ by 5 eV. The sphere's plasmon needs ε₁ near −3.5 and a small ε₂.", "From 6.64 eV to 7.31 eV, ε₁ is negative for one polarisation and positive for another. But to count as hyperbolic it has to be larger in size than ε₂ in both, and no such range is 0.05 eV wide. Within that stretch it comes nearest at 7.18 eV, where ε is 0.08 + 3.5i across c and −0.08 + 3.4i along c."]}, "run_times": {"this_property": ["r²SCAN single point with independent-particle optics (13 atoms, 375 k-points, 206 bands, k·p interpolation between the k-points): 4.6 min on 4 vCPUs (Intel Xeon)."]}}